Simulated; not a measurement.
{"reaction": "Y(iPr-fmd)3 + HF → YF(iPr-fmd)2 + HiPr-fmd", "what": "Exchange of iPr-fmd in tris(N,N'-diisopropylformamidinato)yttrium with HF, in the gas", "ligands": {"iPr-fmd": "N,N'-diisopropylformamidinato"}, "about": "Each species is calculated as one uncharged molecule in vacuum, in its lowest form found, whatever its form in a real solid, liquid or vapour. Molecules are chosen to fill series, and some have never been made.", "series": ["Exchange of iPr-fmd in M(iPr-fmd)3 with HF, in the gas", "Exchange of X in YX3 with HF, in the gas", "Exchange of iPr-fmd in Y(iPr-fmd)3 with a co-reactant, in the gas"], "method": {"program": "The DFT code, in Gaussian basis sets, with all electrons and scalar relativity (X2C).", "structures": "Shapes, conformers and spins were searched with the learned potential OrbMol-v2. The lowest few of each spin were then relaxed in PBE0-D3(BJ), which also gave the harmonic vibrations. That used x2c-TZVPPall on C and H, and the energies' basis on other atoms.", "energies": "Single points on those structures, each with a search for lower electronic states, in x2c-TZVPPall (quadruple zeta from K on) with added diffuse functions, and with no counterpoise correction. Open shells are unrestricted, and so is a singlet where that lowers it. Each species has the spin that is lowest in ωB97M-V, which is the main method. ωB97M(2) is a double hybrid.", "thermal_terms": "An ideal gas at 1 bar, of rigid rotors with PBE0-D3(BJ)'s unscaled harmonic vibrations. The entropy of modes under about 100 cm⁻¹ is damped by Grimme's formula. Only one conformer counts, so entropies and free energies of floppy molecules are rough. All the methods share these terms, and the spin–orbit shift.", "charges_and_bond_orders": "Intrinsic charges and spin populations come from the DFT code's own form of intrinsic atomic orbitals, and bond orders are Wiberg–Mayer indices in similar orbitals.", "spin_orbit_coupling": "Its shift is that of self-consistent two-component PBE0, in a triple-zeta basis with spin–orbit core potentials on heavy atoms. A light degenerate radical has its first-order lowering instead, and a free F, Cl or Br atom has its hydride's shift plus that lowering (an atom's from the DFT code's built-in PBE atom)."}, "check_against_measurements": "This reaction counts as unchecked, as the check had too few cases like it. On 30 measured exchange enthalpies (nearly all the mean, per ligand, of replacing all of a centre's halides, methyls or hydrides with HF or water), ωB97M-V is off by a mean of 5 kJ/mol (11%), and passes the marks that were set beforehand.", "check_of_the_search": "Of 139 random reactions that were searched again, with 2.5 times the effort and other random starts, 0 of 263 species and 2 of 32 saddles came out over 4 kJ/mol lower. The largest fall in a barrier was 41 kJ/mol (13%). The reaction enthalpies moved by a mean of 0.1 kJ/mol (0.04%). That leaves out 1 whose repeat hadn't ended.", "products_less_reactants": {"enthalpy_at_298_K_kJ_per_mol": {"ωB97M-V": -16.6, "PBE0-D3(BJ)": -22.4, "r²SCAN-D4": -30.9, "ωB97M(2)": -16.2}, "agreement": "The 4 values agree on its sign. They span 15 kJ/mol, or 88% of ωB97M-V's.", "its_parts_kJ_per_mol": {"ωB97M-V electronic energy": -22.0, "spin–orbit shift": 0.0, "PBE0-D3(BJ) zero-point energy": 10.0, "heating to 298 K": -4.6}, "PBE0-D3(BJ)_entropy_at_298_K_J_per_mol_K": 90, "ωB97M-V_Gibbs_energy_at_1_bar_kJ_per_mol": {"298 K": -43, "500 K": -64, "700 K": -84}, "D3(BJ)_dispersion's_part_of_PBE0's_value_kJ_per_mol": 40.2}, "barrier": {"path": "One step, in the reactant's spin, in which one molecule of the co-reactant binds to the centre, and passes a hydrogen to the leaving ligand's donor atom. No other mechanism was searched, and one may be faster. Any complex of the two reactants isn't calculated here. Where a Lewis acid meets a base such as NH3 or H2O, the barrier from their complex can be higher by 100 kJ/mol or more.", "no_result": "In 32 tries the learned potential OrbMol-v2 found no saddle point that joins these reactants and products. That doesn't show that there is none."}, "species": [{"species": "Y(iPr-fmd)3", "name": "tris(N,N'-diisopropylformamidinato)yttrium", "formula": "C21H45N6Y", "spin": "singlet", "starts_relaxed": {"by the learned potential": 48, "by DFT, until clearly higher": 1}, "in_PBE0-D3(BJ)": {"bonds_to_the_centre": [{"ligand": "iPr-fmd", "count": 3, "binds": "by 2 of its 2 possible donor atoms", "distances_Å": {"Y–N": [2.355, 2.355]}, "sum_of_those_bonds'_orders": 0.85, "ligand's_intrinsic_charge_e": -0.43}], "angles_degrees": {"N–Y–N": [58, 103, 151]}, "centre's_charge_e": {"intrinsic": 1.3, "Bader": 2.24}, "dipole_moment_D": 0.0, "highest_filled_level_eV": -5.71, "orbital_gap_eV": 5.52, "zero_point_energy_kJ_per_mol": 1699.1, "entropy_at_298_K_J_per_mol_K": 905, "strongest_harmonic_infrared_bands_[cm⁻¹,km/mol]": [[1379, 389], [1616, 413], [1634, 1460], [2971, 526], [3122, 440]], "atoms_Å": "Y 0.000 0.000 0.000; C -2.311 1.803 3.030; C -2.643 0.417 2.501; C -3.853 0.463 1.577; N -1.507 -0.136 1.805; C -1.063 -1.331 2.125; N -0.102 -1.880 1.415; C 0.474 -3.133 1.835; C 1.896 -2.915 2.336; C 0.451 -4.133 0.689; H -3.159 2.234 3.567; H -1.455 1.767 3.706; H -2.062 2.470 2.201; H -2.888 -0.230 3.357; H -4.722 0.894 2.081; H -3.625 1.073 0.699; H -4.113 -0.538 1.231; H -1.494 -1.871 2.986; H -0.124 -3.543 2.663; H 2.505 -2.476 1.542; H 2.358 -3.855 2.645; H 1.905 -2.227 3.184; H 1.037 -3.752 -0.151; H -0.570 -4.302 0.342; H 0.877 -5.091 0.993; C -1.762 3.764 -0.704; C -1.196 2.929 -1.842; C 0.140 3.489 -2.314; N -1.042 1.557 -1.427; C -1.558 0.592 -2.154; N -1.319 -0.662 -1.836; C -1.983 -1.722 -2.552; C -3.009 -2.400 -1.653; C -0.965 -2.727 -3.067; H -1.892 4.805 -1.005; H -1.080 3.741 0.150; H -2.727 3.374 -0.378; H -1.904 2.971 -2.685; H 0.048 4.533 -2.619; H 0.873 3.428 -1.505; H 0.523 2.912 -3.157; H -2.190 0.832 -3.027; H -2.513 -1.294 -3.417; H -2.514 -2.806 -0.767; H -3.514 -3.218 -2.172; H -3.761 -1.684 -1.318; H -0.241 -2.245 -3.725; H -0.421 -3.170 -2.229; H -1.451 -3.534 -3.619; C 1.497 3.394 2.002; C 2.276 2.088 1.968; C 2.184 1.365 3.305; N 1.783 1.241 0.910; C 2.621 0.739 0.030; N 2.187 -0.122 -0.864; C 3.072 -0.579 -1.907; C 2.644 -0.002 -3.249; C 3.091 -2.099 -1.952; H 1.864 4.050 2.794; H 1.578 3.920 1.050; H 0.440 3.193 2.191; H 3.335 2.323 1.776; H 2.776 0.448 3.290; H 1.145 1.089 3.506; H 2.538 1.995 4.124; H 3.684 1.039 0.042; H 4.093 -0.228 -1.691; H 2.670 1.089 -3.226; H 1.619 -0.308 -3.474; H 3.292 -0.349 -4.057; H 3.763 -2.463 -2.732; H 2.089 -2.479 -2.163; H 3.415 -2.513 -0.995"}}, {"species": "HF", "name": "hydrogen fluoride", "formula": "HF", "smiles": "F", "spin": "singlet"}, {"species": "YF(iPr-fmd)2", "name": "bis(N,N'-diisopropylformamidinato)fluoroyttrium", "formula": "C14H30FN4Y", "spin": "singlet", "starts_relaxed": {"by the learned potential": 72, "by DFT, until clearly higher": 3}, "in_PBE0-D3(BJ)": {"bonds_to_the_centre": [{"ligand": "F", "count": 1, "distances_Å": {"Y–F": 1.998}, "bond_order": 0.77, "relaxed_force_constant_N_per_m": 281, "ligand's_intrinsic_charge_e": -0.57}, {"ligand": "iPr-fmd", "count": 2, "binds": "by 2 of its 2 possible donor atoms", "distances_Å": {"Y–N": [2.328, 2.351]}, "sum_of_those_bonds'_orders": 0.89, "ligand's_intrinsic_charge_e": -0.42}], "angles_degrees": {"F–Y–N": [109, 115], "N–Y–N": [58, 104, 129, 142]}, "centre's_charge_e": {"intrinsic": 1.41, "Bader": 2.25}, "dipole_moment_D": 2.92, "highest_filled_level_eV": -5.99, "orbital_gap_eV": 5.75, "zero_point_energy_kJ_per_mol": 1137.5, "entropy_at_298_K_J_per_mol_K": 733, "strongest_harmonic_infrared_bands_[cm⁻¹,km/mol]": [[1243, 210], [1381, 315], [1629, 1443], [2983, 275], [3124, 292]], "atoms_Å": "Y 0.000 0.000 0.000; F 0.343 -1.966 -0.106; C -3.247 -0.338 2.362; C -3.316 0.751 1.303; C -3.307 2.135 1.937; N -2.216 0.606 0.379; C -2.435 0.713 -0.916; N -1.431 0.621 -1.759; C -1.688 0.667 -3.180; C -1.186 -0.604 -3.847; C -1.043 1.899 -3.798; H -4.076 -0.256 3.067; H -2.315 -0.253 2.929; H -3.276 -1.328 1.905; H -4.262 0.634 0.753; H -4.129 2.251 2.646; H -2.367 2.298 2.470; H -3.397 2.910 1.174; H -3.461 0.857 -1.291; H -2.775 0.733 -3.341; H -0.107 -0.705 -3.705; H -1.383 -0.590 -4.921; H -1.663 -1.486 -3.417; H -1.410 2.810 -3.324; H 0.041 1.863 -3.666; H -1.252 1.955 -4.869; C 0.409 1.734 3.994; C 1.421 0.864 3.262; C 1.391 -0.564 3.785; N 1.169 0.881 1.840; C 2.066 1.395 1.029; N 1.873 1.355 -0.274; C 2.843 1.958 -1.158; C 2.355 3.316 -1.645; C 3.127 1.027 -2.325; H 0.605 1.746 5.068; H 0.437 2.760 3.623; H -0.601 1.347 3.838; H 2.424 1.277 3.449; H 2.130 -1.182 3.274; H 0.407 -1.009 3.614; H 1.591 -0.595 4.858; H 2.990 1.838 1.436; H 3.783 2.111 -0.605; H 2.192 3.993 -0.804; H 1.406 3.207 -2.175; H 3.078 3.776 -2.323; H 3.867 1.457 -3.003; H 2.212 0.850 -2.897; H 3.497 0.063 -1.973"}}, {"species": "HiPr-fmd", "name": "N,N'-diisopropylformamidine", "formula": "C7H16N2", "smiles": "CC(C)N=CNC(C)C", "spin": "singlet"}], "run_times": ["search over shapes, conformers and spins, with the learned potential OrbMol-v2, 4 runs (2 to 73 atoms): 10 to 1,170 s each on 4 vCPUs (AMD EPYC, Intel Xeon).", "PBE0-D3(BJ) relaxations and vibrations, in the DFT code (73 atoms): 90 s on one H100.", "single points in four functionals, with PBE0's charges and bond orders, in the DFT code (73 atoms): 55 s on one H100.", "PBE0-D3(BJ) relaxations and vibrations, in the DFT code (2 atoms): 4 s on 4 vCPUs (AMD EPYC).", "single points in four functionals, with PBE0's charges and bond orders, in the DFT code (2 atoms): 9 s on 4 vCPUs (AMD EPYC).", "PBE0-D3(BJ) relaxations and vibrations, in the DFT code (50 atoms): 1,166 s on 32 vCPUs (AMD EPYC).", "single points in four functionals, with PBE0's charges and bond orders, in the DFT code (50 atoms): 334 s on 32 vCPUs (AMD EPYC).", "PBE0-D3(BJ) relaxations and vibrations, in the DFT code (25 atoms): 99 s on 8 vCPUs (AMD EPYC).", "single points in four functionals, with PBE0's charges and bond orders, in the DFT code (25 atoms): 102 s on 8 vCPUs (AMD EPYC).", "PBE0 single points without and with spin–orbit coupling, in the DFT code (73 atoms): 59 s on 32 vCPUs (AMD EPYC).", "PBE0 single points without and with spin–orbit coupling, in the DFT code (2 atoms): 3 s on 4 vCPUs (AMD EPYC).", "PBE0 single points without and with spin–orbit coupling, in the DFT code (50 atoms): 74 s on 16 vCPUs (AMD EPYC).", "PBE0 single points without and with spin–orbit coupling, in the DFT code (25 atoms): 17 s on 8 vCPUs (AMD EPYC).", "search for the saddle point, with the learned potential OrbMol-v2 (75 atoms): 8,005 s on 4 vCPUs (AMD EPYC)."]}